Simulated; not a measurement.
{"series": "Wet etching of Si(OH)–H on an edge of a ten-atom cage cut from silicon and capped with H, as on a (100) face, with 3 further water molecules", "what_changes": "the etchant", "about": "These values are gathered from the members' own records, and the series may have further members that aren't given here. A pair of members is compared in the methods that have both. The methods disagree on it if two put it in opposite orders, each by more than any stated margin, and it's otherwise too close to tell if one is within that margin. Signs are counted likewise. A percentage is null where the mean size is within the margin. Agreement between methods doesn't show that they're right.", "quantities": [{"quantity": "the free-energy barrier at 25 °C, in kJ/mol, as the largest rise from the separate reactants, their complex or an intermediate", "methods_and_checks": ["Each cluster is a free molecule, whose name gives the bond that breaks after a dash, or as atoms 1 and 2 of its SMILES, and one step's rate isn't a film's etch rate. The functionals' values are def2-TZVPD single points by PySCF 2.15.1, in SMD water unless another continuum is named, on B3LYP-D4's structures, which a learned potential proposed, and with B3LYP-D4's vibrations. Any CCSD(T) is Psi4 1.11's DLPNO, with MP2's correction to the basis limit and ωB97M-V's solvation. The separate reactants are the cluster alone, and the etchant with its waters, each at 1 mol/L but for water, which is pure. Every method's barrier is along the path whose top is the lowest found by ωB97M-V, though it may start from a minimum beside that path, and every method's highest free energy is on that same path, which needn't be the lowest by the other methods. These calculations missed their check against measurements. ωB97M-V's barriers are 13 kJ/mol (17%) off on average for molecules in water, and order 49 of 53 clearly different pairs rightly, but its differences are about as far off as the measured ones are large. Against films' etch rates it's 27 kJ/mol (30%) off for Si, Ge and their compounds, and 44 (54%) too low for metals' oxides. It orders only 24 of 35 clear pairs of films rightly, and wrongly makes nitride faster than silica in dilute HF, and Ge slower than Si in H₂O₂.", {"for": ["OH⁻", "H₃O⁺ (hydrolysis)", "water, helped by H₃PO₄", "water, helped by NH₃", "OH⁻ with N(CH₃)₄⁺"], "about": "Water's own path also runs in such a bath, so a barrier above water's doesn't mean that this etchant slows the step."}, {"for": ["H₃O⁺ (hydrolysis)"], "about": "H₃O⁺ has to stay beside the bond, and one of its own few waters attacks, so its barrier is probably higher than in a bath. "}, {"for": ["HF with H₃O⁺", "F⁻ with NH₄⁺", "HF₂⁻ with NH₄⁺", "OH⁻ with N(CH₃)₄⁺", "H₂O₂ with HF, as an oxidant", "H₂O₂ with F⁻, as an oxidant", "H₂O₂ with NH₃, as an oxidant", "H₂O₂ with HCl, as an oxidant", "peracetic acid with HF, as an oxidant", "H₂SO₅, as an oxidant"], "about": "The etchant's parts start together, and the cost of bringing them together from a dilute bath is left out."}, {"for": ["H₂O₂, as an oxidant", "HO₂⁻, as an oxidant", "peracetic acid, as an oxidant", "H₂O₂ with HF, as an oxidant", "H₂O₂ with F⁻, as an oxidant", "H₂O₂ with NH₃, as an oxidant", "H₂O₂ with HCl, as an oxidant", "peracetic acid with HF, as an oxidant", "H₂SO₅, as an oxidant"], "about": "In our oxidations by peroxides, ωB97M-V is on average 14 kJ/mol (about 12% of the barrier) above CCSD(T) at 100 highest saddles whose O–O is over 1.7 Å, by up to 49, but on average level with it at 292 shorter ones. So a barrier with a long O–O is probably too high, and its choice between two mechanisms with unlike O–O lengths is unreliable."}, {"for": ["H₂O₂, as an oxidant", "HO₂⁻, as an oxidant", "peracetic acid, as an oxidant", "H₂O₂ with HF, as an oxidant", "H₂O₂ with F⁻, as an oxidant", "H₂O₂ with NH₃, as an oxidant", "H₂O₂ with HCl, as an oxidant", "peracetic acid with HF, as an oxidant", "H₂SO₅, as an oxidant", "ClO⁻, as an oxidant"], "about": "The products' complex is the lowest oxidised form that was found, which may lie further steps beyond the last saddle."}, {"for": ["ClO⁻, as an oxidant"], "about": "The search sought only the transfer of the oxidant's O, and not of its Cl, which may be much faster."}], "members": [{"member": "water", "note": "Associative.", "ωB97M-V": 106.6, "PBE0-D3(BJ)": 93.6, "r²SCAN-D4": 84.6, "LC-ωPBE-D3(BJ)": 104.5, "ωB97M-V in C-PCM": 121.3}, {"member": "OH⁻", "note": "Associative.", "ωB97M-V": 65.1, "PBE0-D3(BJ)": 71.7, "LC-ωPBE-D3(BJ)": 66.1, "ωB97M-V in C-PCM": 59.5}, {"member": "H₃O⁺ (hydrolysis)", "note": "Direct.", "PBE0-D3(BJ)": 111.6, "r²SCAN-D4": 106.9, "LC-ωPBE-D3(BJ)": 115.4, "ωB97M-V in C-PCM": 131.5}, {"member": "HF", "note": "Associative.", "ωB97M-V": 65.5, "PBE0-D3(BJ)": 60.4, "r²SCAN-D4": 49.9, "LC-ωPBE-D3(BJ)": 68.4, "ωB97M-V in C-PCM": 72.4}, {"member": "F⁻", "note": "Associative.", "ωB97M-V": 86.4, "PBE0-D3(BJ)": 80.1, "r²SCAN-D4": 66.7, "LC-ωPBE-D3(BJ)": 92.8, "ωB97M-V in C-PCM": 80.0}, {"member": "HF₂⁻", "note": "Associative.", "ωB97M-V": 85.4, "PBE0-D3(BJ)": 80.9, "r²SCAN-D4": 65.6, "LC-ωPBE-D3(BJ)": 89.5, "ωB97M-V in C-PCM": 91.3}, {"member": "HF with H₃O⁺", "note": "Associative. Its zero leaves out the coming together of HF and H₃O⁺ from a dilute bath, whose free energy is +21 kJ/mol by ωB97M-V at 1 mol/L, from three waters round each.", "ωB97M-V": 73.0, "PBE0-D3(BJ)": 70.1, "r²SCAN-D4": 61.9, "LC-ωPBE-D3(BJ)": 75.7, "ωB97M-V in C-PCM": 87.6}, {"member": "F⁻ with NH₄⁺", "note": "Associative. Its zero leaves out the coming together of F⁻ and NH₄⁺ from a dilute bath, whose free energy is −6 kJ/mol by ωB97M-V at 1 mol/L, from three waters round each. Its record lists a doubt.", "ωB97M-V": 85.4, "PBE0-D3(BJ)": 77.3, "r²SCAN-D4": 67.7, "LC-ωPBE-D3(BJ)": 91.7, "ωB97M-V in C-PCM": 79.2}, {"member": "HF₂⁻ with NH₄⁺", "note": "Direct. Its zero leaves out the coming together of HF₂⁻ and NH₄⁺ from a dilute bath, whose free energy is +11 kJ/mol by ωB97M-V at 1 mol/L, from three waters round each.", "ωB97M-V": 94.9, "PBE0-D3(BJ)": 88.9, "r²SCAN-D4": 78.7, "LC-ωPBE-D3(BJ)": 95.3, "ωB97M-V in C-PCM": 105.7}, {"member": "water, helped by H₃PO₄", "note": "Associative.", "ωB97M-V": 109.7, "PBE0-D3(BJ)": 94.7, "r²SCAN-D4": 87.3, "LC-ωPBE-D3(BJ)": 104.2, "ωB97M-V in C-PCM": 125.1}, {"member": "water, helped by NH₃", "note": "Associative. Its record lists a doubt.", "ωB97M-V": 74.1, "PBE0-D3(BJ)": 71.3, "LC-ωPBE-D3(BJ)": 75.8, "ωB97M-V in C-PCM": 80.8}, {"member": "OH⁻ with N(CH₃)₄⁺", "note": "Associative. Its zero leaves out the coming together of C₄H₁₂N⁺ and OH⁻ from a dilute bath, whose free energy is +6 kJ/mol by ωB97M-V at 1 mol/L, from three waters round each.", "ωB97M-V": 48.3, "PBE0-D3(BJ)": 56.6, "r²SCAN-D4": 57.6, "LC-ωPBE-D3(BJ)": 50.9, "ωB97M-V in C-PCM": 50.8}, {"member": "NH₂O⁻", "note": "Associative.", "ωB97M-V": 52.1, "PBE0-D3(BJ)": 55.5, "r²SCAN-D4": 47.7, "LC-ωPBE-D3(BJ)": 52.4, "ωB97M-V in C-PCM": 53.9}, {"member": "H₂O₂, as an oxidant", "note": "Oxidation in several steps.", "ωB97M-V": 121.1, "PBE0-D3(BJ)": 102.6, "r²SCAN-D4": 67.3, "LC-ωPBE-D3(BJ)": 139.0, "ωB97M-V in C-PCM": 126.6}, {"member": "HO₂⁻, as an oxidant", "note": "Oxidation in several steps.", "ωB97M-V": 62.3, "PBE0-D3(BJ)": 51.6, "r²SCAN-D4": 39.3, "LC-ωPBE-D3(BJ)": 87.7, "ωB97M-V in C-PCM": 61.2}, {"member": "peracetic acid, as an oxidant", "note": "Oxidation in several steps.", "ωB97M-V": 96.2, "PBE0-D3(BJ)": 82.7, "r²SCAN-D4": 56.1, "LC-ωPBE-D3(BJ)": 111.4, "ωB97M-V in C-PCM": 109.6}, {"member": "H₂O₂ with HF, as an oxidant", "note": "Oxidation in several steps. Its zero leaves out the coming together of HF and H₂O₂ from a dilute bath, whose free energy is +10 kJ/mol by ωB97M-V at 1 mol/L, from three waters round each.", "ωB97M-V": 106.6, "PBE0-D3(BJ)": 86.2, "r²SCAN-D4": 63.7, "LC-ωPBE-D3(BJ)": 115.4, "ωB97M-V in C-PCM": 114.2}, {"member": "H₂O₂ with F⁻, as an oxidant", "note": "Oxidation in several steps. Its zero leaves out the coming together of F⁻ and H₂O₂ from a dilute bath, whose free energy is −6 kJ/mol by ωB97M-V at 1 mol/L, from three waters round each.", "ωB97M-V": 110.2, "PBE0-D3(BJ)": 91.7, "r²SCAN-D4": 58.0, "LC-ωPBE-D3(BJ)": 134.1, "ωB97M-V in C-PCM": 97.0}, {"member": "H₂O₂ with NH₃, as an oxidant", "note": "Oxidation in several steps. Its zero leaves out the coming together of NH₃ and H₂O₂ from a dilute bath, whose free energy is +3 kJ/mol by ωB97M-V at 1 mol/L, from three waters round each.", "ωB97M-V": 82.2, "PBE0-D3(BJ)": 66.1, "r²SCAN-D4": 39.0, "LC-ωPBE-D3(BJ)": 106.0, "ωB97M-V in C-PCM": 83.1}, {"member": "H₂O₂ with HCl, as an oxidant", "note": "Oxidation in several steps. Its zero leaves out the coming together of Cl⁻, H₃O⁺ and H₂O₂ from a dilute bath, whose free energy is +42 kJ/mol by ωB97M-V at 1 mol/L, from three waters round each.", "ωB97M-V": 110.9, "PBE0-D3(BJ)": 100.3, "LC-ωPBE-D3(BJ)": 123.2, "ωB97M-V in C-PCM": 109.4}, {"member": "peracetic acid with HF, as an oxidant", "note": "Oxidation in several steps. Its zero leaves out the coming together of C₂H₄O₃ and HF from a dilute bath, whose free energy is +7 kJ/mol by ωB97M-V at 1 mol/L, from three waters round each.", "ωB97M-V": 100.2, "PBE0-D3(BJ)": 82.8, "r²SCAN-D4": 54.7, "LC-ωPBE-D3(BJ)": 113.4, "ωB97M-V in C-PCM": 106.2}, {"member": "H₂SO₅, as an oxidant", "note": "Oxidation in one step. Its zero leaves out the coming together of HSO₅⁻ and H₃O⁺ from a dilute bath, whose free energy is +20 kJ/mol by ωB97M-V at 1 mol/L, from three waters round each. Its record lists a doubt.", "ωB97M-V": 127.0, "PBE0-D3(BJ)": 93.7, "r²SCAN-D4": 64.5, "LC-ωPBE-D3(BJ)": 142.9, "ωB97M-V in C-PCM": 131.2}, {"member": "ClO⁻, as an oxidant", "note": "Oxidation in several steps.", "ωB97M-V": 65.4, "PBE0-D3(BJ)": 50.2, "r²SCAN-D4": 30.9, "LC-ωPBE-D3(BJ)": 91.9, "ωB97M-V in C-PCM": 66.5}]}, {"quantity": "the path's highest free energy above the separate reactants at 25 °C, in kJ/mol", "methods_and_checks": ["Each cluster is a free molecule, whose name gives the bond that breaks after a dash, or as atoms 1 and 2 of its SMILES, and one step's rate isn't a film's etch rate. The functionals' values are def2-TZVPD single points by PySCF 2.15.1, in SMD water unless another continuum is named, on B3LYP-D4's structures, which a learned potential proposed, and with B3LYP-D4's vibrations. Any CCSD(T) is Psi4 1.11's DLPNO, with MP2's correction to the basis limit and ωB97M-V's solvation. The separate reactants are the cluster alone, and the etchant with its waters, each at 1 mol/L but for water, which is pure. Every method's barrier is along the path whose top is the lowest found by ωB97M-V, though it may start from a minimum beside that path, and every method's highest free energy is on that same path, which needn't be the lowest by the other methods. These calculations missed their check against measurements. ωB97M-V's barriers are 13 kJ/mol (17%) off on average for molecules in water, and order 49 of 53 clearly different pairs rightly, but its differences are about as far off as the measured ones are large. Against films' etch rates it's 27 kJ/mol (30%) off for Si, Ge and their compounds, and 44 (54%) too low for metals' oxides. It orders only 24 of 35 clear pairs of films rightly, and wrongly makes nitride faster than silica in dilute HF, and Ge slower than Si in H₂O₂.", {"for": ["OH⁻", "H₃O⁺ (hydrolysis)", "water, helped by H₃PO₄", "water, helped by NH₃", "OH⁻ with N(CH₃)₄⁺"], "about": "Water's own path also runs in such a bath, so a barrier above water's doesn't mean that this etchant slows the step."}, {"for": ["H₃O⁺ (hydrolysis)"], "about": "H₃O⁺ has to stay beside the bond, and one of its own few waters attacks, so its barrier is probably higher than in a bath. "}, {"for": ["HF with H₃O⁺", "F⁻ with NH₄⁺", "HF₂⁻ with NH₄⁺", "OH⁻ with N(CH₃)₄⁺", "H₂O₂ with HF, as an oxidant", "H₂O₂ with F⁻, as an oxidant", "H₂O₂ with NH₃, as an oxidant", "H₂O₂ with HCl, as an oxidant", "peracetic acid with HF, as an oxidant", "H₂SO₅, as an oxidant"], "about": "The etchant's parts start together, and the cost of bringing them together from a dilute bath is left out."}, {"for": ["H₂O₂, as an oxidant", "HO₂⁻, as an oxidant", "peracetic acid, as an oxidant", "H₂O₂ with HF, as an oxidant", "H₂O₂ with F⁻, as an oxidant", "H₂O₂ with NH₃, as an oxidant", "H₂O₂ with HCl, as an oxidant", "peracetic acid with HF, as an oxidant", "H₂SO₅, as an oxidant"], "about": "In our oxidations by peroxides, ωB97M-V is on average 14 kJ/mol (about 12% of the barrier) above CCSD(T) at 100 highest saddles whose O–O is over 1.7 Å, by up to 49, but on average level with it at 292 shorter ones. So a barrier with a long O–O is probably too high, and its choice between two mechanisms with unlike O–O lengths is unreliable."}, {"for": ["H₂O₂, as an oxidant", "HO₂⁻, as an oxidant", "peracetic acid, as an oxidant", "H₂O₂ with HF, as an oxidant", "H₂O₂ with F⁻, as an oxidant", "H₂O₂ with NH₃, as an oxidant", "H₂O₂ with HCl, as an oxidant", "peracetic acid with HF, as an oxidant", "H₂SO₅, as an oxidant", "ClO⁻, as an oxidant"], "about": "The products' complex is the lowest oxidised form that was found, which may lie further steps beyond the last saddle."}, {"for": ["ClO⁻, as an oxidant"], "about": "The search sought only the transfer of the oxidant's O, and not of its Cl, which may be much faster."}], "members": [{"member": "water", "ωB97M-V": 106.6, "PBE0-D3(BJ)": 93.6, "r²SCAN-D4": 84.6, "LC-ωPBE-D3(BJ)": 104.5, "ωB97M-V in C-PCM": 121.3}, {"member": "OH⁻", "PBE0-D3(BJ)": 50.8, "r²SCAN-D4": 43.1, "LC-ωPBE-D3(BJ)": 53.3, "ωB97M-V in C-PCM": 38.7}, {"member": "H₃O⁺ (hydrolysis)", "PBE0-D3(BJ)": 111.6, "r²SCAN-D4": 106.9, "LC-ωPBE-D3(BJ)": 115.4, "ωB97M-V in C-PCM": 131.5}, {"member": "HF", "ωB97M-V": 65.5, "PBE0-D3(BJ)": 60.4, "r²SCAN-D4": 49.9, "LC-ωPBE-D3(BJ)": 68.4, "ωB97M-V in C-PCM": 72.4}, {"member": "F⁻", "ωB97M-V": 86.4, "PBE0-D3(BJ)": 80.1, "r²SCAN-D4": 66.7, "LC-ωPBE-D3(BJ)": 92.8, "ωB97M-V in C-PCM": 80.0}, {"member": "HF₂⁻", "ωB97M-V": 85.4, "PBE0-D3(BJ)": 80.9, "r²SCAN-D4": 65.6, "LC-ωPBE-D3(BJ)": 89.5, "ωB97M-V in C-PCM": 91.3}, {"member": "HF with H₃O⁺", "ωB97M-V": 73.0, "PBE0-D3(BJ)": 70.1, "r²SCAN-D4": 61.9, "LC-ωPBE-D3(BJ)": 75.7, "ωB97M-V in C-PCM": 87.6}, {"member": "F⁻ with NH₄⁺", "ωB97M-V": 85.4, "PBE0-D3(BJ)": 77.3, "r²SCAN-D4": 67.7, "LC-ωPBE-D3(BJ)": 91.7, "ωB97M-V in C-PCM": 79.2}, {"member": "HF₂⁻ with NH₄⁺", "ωB97M-V": 94.9, "PBE0-D3(BJ)": 88.9, "r²SCAN-D4": 78.7, "LC-ωPBE-D3(BJ)": 95.3, "ωB97M-V in C-PCM": 105.7}, {"member": "water, helped by H₃PO₄", "ωB97M-V": 109.7, "PBE0-D3(BJ)": 94.7, "r²SCAN-D4": 87.3, "LC-ωPBE-D3(BJ)": 104.2, "ωB97M-V in C-PCM": 125.1}, {"member": "water, helped by NH₃", "ωB97M-V": 74.1, "PBE0-D3(BJ)": 71.3, "LC-ωPBE-D3(BJ)": 75.8, "ωB97M-V in C-PCM": 80.8}, {"member": "OH⁻ with N(CH₃)₄⁺", "ωB97M-V": 25.0, "PBE0-D3(BJ)": 32.0, "r²SCAN-D4": 32.1, "LC-ωPBE-D3(BJ)": 32.2, "ωB97M-V in C-PCM": 30.8}, {"member": "NH₂O⁻", "ωB97M-V": 39.0, "PBE0-D3(BJ)": 38.9, "r²SCAN-D4": 29.4, "LC-ωPBE-D3(BJ)": 44.6, "ωB97M-V in C-PCM": 36.2}, {"member": "H₂O₂, as an oxidant", "ωB97M-V": 121.1, "PBE0-D3(BJ)": 102.6, "r²SCAN-D4": 67.3, "LC-ωPBE-D3(BJ)": 139.0, "ωB97M-V in C-PCM": 126.6}, {"member": "HO₂⁻, as an oxidant", "ωB97M-V": 62.3, "PBE0-D3(BJ)": 47.5, "r²SCAN-D4": 31.7, "LC-ωPBE-D3(BJ)": 87.7, "ωB97M-V in C-PCM": 56.7}, {"member": "peracetic acid, as an oxidant", "ωB97M-V": 96.2, "PBE0-D3(BJ)": 82.7, "r²SCAN-D4": 56.1, "LC-ωPBE-D3(BJ)": 111.4, "ωB97M-V in C-PCM": 109.6}, {"member": "H₂O₂ with HF, as an oxidant", "ωB97M-V": 106.6, "PBE0-D3(BJ)": 86.2, "r²SCAN-D4": 63.7, "LC-ωPBE-D3(BJ)": 115.4, "ωB97M-V in C-PCM": 114.2}, {"member": "H₂O₂ with F⁻, as an oxidant", "ωB97M-V": 110.2, "PBE0-D3(BJ)": 91.7, "r²SCAN-D4": 58.0, "LC-ωPBE-D3(BJ)": 134.1, "ωB97M-V in C-PCM": 97.0}, {"member": "H₂O₂ with NH₃, as an oxidant", "ωB97M-V": 82.2, "PBE0-D3(BJ)": 66.1, "r²SCAN-D4": 39.0, "LC-ωPBE-D3(BJ)": 106.0, "ωB97M-V in C-PCM": 83.1}, {"member": "H₂O₂ with HCl, as an oxidant", "ωB97M-V": 110.9, "PBE0-D3(BJ)": 100.3, "LC-ωPBE-D3(BJ)": 123.2, "ωB97M-V in C-PCM": 109.4}, {"member": "peracetic acid with HF, as an oxidant", "ωB97M-V": 100.2, "PBE0-D3(BJ)": 82.8, "r²SCAN-D4": 54.7, "LC-ωPBE-D3(BJ)": 113.4, "ωB97M-V in C-PCM": 106.2}, {"member": "H₂SO₅, as an oxidant", "ωB97M-V": 127.0, "PBE0-D3(BJ)": 93.7, "r²SCAN-D4": 64.5, "LC-ωPBE-D3(BJ)": 142.9, "ωB97M-V in C-PCM": 131.2}, {"member": "ClO⁻, as an oxidant", "ωB97M-V": 65.4, "PBE0-D3(BJ)": 50.2, "r²SCAN-D4": 30.9, "LC-ωPBE-D3(BJ)": 91.9, "ωB97M-V in C-PCM": 66.5}]}, {"quantity": "the free energy of the whole reaction with the neutral reagent, between separate molecules with no explicit water at 25 °C, in kJ/mol", "methods_and_checks": ["Each cluster is a free molecule, whose name gives the bond that breaks after a dash, or as atoms 1 and 2 of its SMILES, and one step's rate isn't a film's etch rate. The functionals' values are def2-TZVPD single points by PySCF 2.15.1, in SMD water unless another continuum is named, on B3LYP-D4's structures, which a learned potential proposed, and with B3LYP-D4's vibrations. Any CCSD(T) is Psi4 1.11's DLPNO, with MP2's correction to the basis limit and ωB97M-V's solvation. The separate reactants are the cluster alone, and the etchant with its waters, each at 1 mol/L but for water, which is pure.", "Against eight measured equilibria, ωB97M-V's net reactions are 28 kJ/mol (109%) too favourable for the four in which HF replaces a borate's OH, and 6 (47%) off on average for the rest.", {"for": ["HF"], "about": "Against the NBS tables (Wagman et al., J. Phys. Chem. Ref. Data 11, Suppl. 2, 1982), ωB97M-V in SMD hydrates a lone HF 14 kJ/mol (43%) too weakly, and a water 4 kJ/mol (16%) too strongly, which by itself makes the side with HF too high."}], "members": [{"member": "water", "ωB97M-V": -74.9, "PBE0-D3(BJ)": -66.6, "r²SCAN-D4": -79.0, "LC-ωPBE-D3(BJ)": -70.9, "CCSD(T)": -71.5, "ωB97M-V in C-PCM": -82.5}, {"member": "HF", "ωB97M-V": -106.8, "PBE0-D3(BJ)": -96.6, "r²SCAN-D4": -112.7, "LC-ωPBE-D3(BJ)": -101.0, "CCSD(T)": -103.1, "ωB97M-V in C-PCM": -111.4}, {"member": "H₂O₂, as an oxidant", "ωB97M-V": -432.5, "PBE0-D3(BJ)": -424.9, "r²SCAN-D4": -428.2, "LC-ωPBE-D3(BJ)": -432.9, "CCSD(T)": -441.9, "ωB97M-V in C-PCM": -430.0}, {"member": "peracetic acid, as an oxidant", "ωB97M-V": -435.8, "PBE0-D3(BJ)": -425.9, "r²SCAN-D4": -422.1, "LC-ωPBE-D3(BJ)": -437.3, "CCSD(T)": -442.5, "ωB97M-V in C-PCM": -431.5}, {"member": "H₂SO₅, as an oxidant", "ωB97M-V": -454.6, "PBE0-D3(BJ)": -446.9, "r²SCAN-D4": -442.8, "LC-ωPBE-D3(BJ)": -458.6, "CCSD(T)": -461.7, "ωB97M-V in C-PCM": -451.3}], "agreement": {"margin": 4.0, "all methods": {"on_each_member's_sign": {"agree": 5, "disagree": 0}, "on_each_pair's_order": {"agree": 9, "disagree": 1}}, "PBE0-D3(BJ) against ωB97M-V": {"on_each_member's_sign": {"agree": 5, "disagree": 0}, "on_each_pair's_order": {"agree": 9, "disagree": 0, "too_close_to_tell": 1}, "mean_difference": 8.74, "mean_absolute_difference_as_percent_of_the_mean_size": 2.9, "mean_absolute_difference_in_changes_between_members_as_percent_of_their_mean_size": 0.7}, "r²SCAN-D4 against ωB97M-V": {"on_each_member's_sign": {"agree": 5, "disagree": 0}, "on_each_pair's_order": {"agree": 9, "disagree": 0, "too_close_to_tell": 1}, "mean_difference": 3.96, "mean_absolute_difference_as_percent_of_the_mean_size": 2.6, "mean_absolute_difference_in_changes_between_members_as_percent_of_their_mean_size": 5.1}, "LC-ωPBE-D3(BJ) against ωB97M-V": {"on_each_member's_sign": {"agree": 5, "disagree": 0}, "on_each_pair's_order": {"agree": 9, "disagree": 0, "too_close_to_tell": 1}, "mean_difference": 0.78, "mean_absolute_difference_as_percent_of_the_mean_size": 1.0, "mean_absolute_difference_in_changes_between_members_as_percent_of_their_mean_size": 2.3}, "CCSD(T) against ωB97M-V": {"on_each_member's_sign": {"agree": 5, "disagree": 0}, "on_each_pair's_order": {"agree": 9, "disagree": 0, "too_close_to_tell": 1}, "mean_difference": -3.22, "mean_absolute_difference_as_percent_of_the_mean_size": 2.0, "mean_absolute_difference_in_changes_between_members_as_percent_of_their_mean_size": 3.4}, "ωB97M-V in C-PCM against ωB97M-V": {"on_each_member's_sign": {"agree": 5, "disagree": 0}, "on_each_pair's_order": {"agree": 9, "disagree": 0, "too_close_to_tell": 1}, "mean_difference": -0.42, "mean_absolute_difference_as_percent_of_the_mean_size": 1.5, "mean_absolute_difference_in_changes_between_members_as_percent_of_their_mean_size": 2.9}}}]}